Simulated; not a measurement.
{"property": "core-level binding energies and their shifts (XPS)", "surface": "bare monoclinic ZrO₂(-111)", "species": "SiF4 (silicon tetrafluoride), adsorbed whole. Its Si is bonded to 1 O of the surface; 2 of its F are each bonded to 1 Zr of the surface.", "structure_from": "r²SCAN+rVV10 in our DFT code relaxed it, after a search with a learned potential. It's the lowest structure found in which the adsorbate stays whole, but the search also met a lower product of a reaction. In that functional it lies at -2.00 eV from the clean slab and the free adsorbate.", "series": ["Core levels after adsorption of the compounds SiX4 on bare monoclinic ZrO₂(-111), changing the ligands", "Core levels after adsorption of the compounds MF4 on bare monoclinic ZrO₂(-111), changing the central atom M", "Core levels after adsorption of SiF4 on bare oxides, changing the oxide", "Core levels after adsorption of SiF4 on monoclinic ZrO₂(-111), changing how the surface is ended"], "slab": "The slab was cut from the bulk crystal, with 3 trilayers, of which the lowest is held. Its back is bare and relaxed. Here its cell has 72 O, 36 Zr, Si and 4 F in all, on 1.33 nm², which makes 0.75 of the added species per nm².", "definition": "A binding energy is the energy that takes one electron out of that atom's core shell, with the other electrons relaxed and the nuclei held, as in the main line of an X-ray photoelectron spectrum (XPS). It counts from the clean face's vacuum level, with the substrate's own lines held where they are on the clean face, as spectra are aligned in practice. A measured spectrum counts from the sample's Fermi level, and so lies several eV lower, so it's the distances between the lines here, the substrate's included, that compare with one. A shift is this line less the other, so that a positive one is a higher binding energy. Its initial-state part is the change in the depth of the shell's Kohn–Sham level without a hole, and its final-state part is the rest, which is negative where the hole is better screened. Satellites, multiplets and vibrations are left out.", "method": "Plane-wave PAW DFT in VASP 6.6.1, in r²SCAN, HSE06 and PBEsol, all on that one structure, with a cutoff of 450 eV, real-space projectors, Gaussian smearing of 0.05 eV, the Γ point, and the Coulomb kernel cut off across the vacuum. The PAW files are O, Zr_sv, Si_GW and F. Each energy is the difference of two self-consistent total energies, with and without the hole (ΔSCF). The hole is spherical and has no spin, and the rest of the core is frozen. The runs have no spin. The electron leaves the slab. Our own classical correction turns the thin slab, with a hole in every cell, into a thick solid with one hole. It treats the hole as a charge in a layered dielectric (after Komsa and Pasquarello, Phys. Rev. Lett. 110, 095505, 2013), whose permittivity is the slab's own answer to a field in r²SCAN. With a hole the bands' fillings are held, with few or no empty bands, so VASP's warnings of too few bands and of their order are expected. The energy is minimised until a step gains under 3 meV, or for at most 16 steps (twice, if those still gain over 30), in PBEsol from the ground state's orbitals, and then in each other functional from the last one's. That aims at the state which grows out of the ground state, though where the hole pulls an empty level down, electrons can drift into it. Charges are Bader's, from critic2, and count the hole's own. They're only a rough guide to a shift, since a hole makes its atom's basin swell, and the border between two atoms of one element moves easily. So a species' gain of Bader electrons overstates what the hole draws from the slab, most of all where its atom is bonded to the surface. A bond here is a distance within about 0.4 Å of the sum of two covalent radii.", "scale": "The calculation gives only differences, so each functional is made to match one measured line of each element, which no shift depends on: Si 2p3/2 at 107.1 eV in SiH4 gas (our estimate from the 107.3 eV that Ozaki et al., 2016 give for Si 2p, which we take for the doublet's centre); F 1s at 694.31 eV in HF gas (as given by Beach, 1985); Zr 3d5/2 at 178.8 eV from the Fermi level in zirconium (as given by the X-Ray Data Booklet), with HSE06 made to match r²SCAN on ZrCl4 gas instead; O 1s at 539.9 eV in H2O gas (as given by Ozaki et al., 2016). ", "known_errors": "Our lab check was on OH, water and small molecules on oxides, half of them on TiO₂. r²SCAN missed 14 measured shifts between two lines of one element in one sample by 0.30 eV on average, or 11% of their mean size (HSE06 by 0.31 eV and PBEsol by 0.29 eV), and by 1.1 at most, and had the right sign in 14 of the 14 of 0.2 eV or more. It missed 4 distances between lines of unlike elements by 0.34 eV on average, or 0.16% (HSE06 by 0.26 eV and PBEsol by 0.53 eV), and by 0.5 at most. That met our own marks. It had no case like this one, with such a species on this sort of substrate, so these values' errors may be larger. A transition metal's own line in a compound is less sure: r²SCAN missed 6 measured shifts of Ti, Cr, Fe and Co between gases by 0.45 eV on average, or 18% (HSE06 by 0.30 eV). The scale of Zr is set in a metallic crystal, and carries over to other materials less well. On such scales r²SCAN's binding energies of gases were off from measurements by -0.1 to +0.1 eV for Sn, -1.2 to -0.3 eV for Ti, -1.1 to -0.3 eV for Cr, +0.3 to +0.4 eV for Fe and +0.2 to +0.9 eV for Co (at most 0.3%), and no other element was tested. A distance between such a line and another element's has that error too, and shifts between like compounds should be surer. On the molecules by which we chose the PAW files, r²SCAN's shifts differed on average from those of all-electron PySCF, whose whole core relaxes, by 0.18 eV for Si (7%; 6 molecules; 0.11 eV in the final-state part alone), 0.03 eV for F (3%; 8 molecules; 0.01 eV in the final-state part alone), 0.05 eV for Zr (2%; 4 molecules; 0.05 eV in the final-state part alone) and 0.03 eV for O (2%; 8 molecules; 0.05 eV in the final-state part alone). In tests on a few insulators and semiconductors, a line moved by 0.03 eV on average and 0.16 at most with the holes twice as far apart, at the same coverage (21 holes, in PBEsol); by 0.03 eV on average and 0.10 at most with a thicker slab (9 holes, in PBEsol); by 0.01 eV on average and 0.08 at most with a finer k-mesh (15 holes, in PBEsol); by 0.03 eV on average and 0.13 at most with a cutoff of 600 eV and exact projectors (9 holes, in r²SCAN). Between our thin slabs of one compound, the distance of the substrate's own lines from each other varies by up to about 0.4 eV (0.7 in SrTiO₃). No shift of a surface species from a free molecule was checked against measurements, and such a one also has the error of the face's vacuum level. The lines are for this coverage, and include the field of the species in the other cells. In three PBEsol tests outside metals, a quarter of the coverage moved a line by 0.14 to 0.37 eV, or 14 to 27% of the species' change to the vacuum level. A line also depends on its structure: bonds 0.02 Å shorter moved one molecule's Hf 4f by 0.22 eV.", "substrate": {"about": "Its own lines are of a hole on one atom near the clean slab's middle, which is only 4 Å under its outermost atoms, moved by their initial-state shifts to the mean of that element's atoms there.", "binding_energy_eV": {"Zr 3d5/2": {"r²SCAN": 186.73, "HSE06": 186.76, "PBEsol": 186.43}, "O 1s": {"r²SCAN": 535.15, "HSE06": 535.18, "PBEsol": 535.34}}, "standard_deviation_of_those_atoms'_levels_in_r²SCAN_eV": {"Zr": 0.09, "O": 0.29}, "electronic_permittivity_in_the_slab's_middle_in_r²SCAN": 4.9, "change_of_the_vacuum_level_from_the_clean_face's_in_r²SCAN_eV": 0.68}, "lines": [{"line": "Si 2p3/2", "atom": "Si1", "which_is": "Si in SiF4, bonded to 4 F, and to O of the surface", "atoms_like_it_with_itself": 1, "bond_lengths_ang": {"F": [1.58, 1.63, 1.67, 1.8], "surface O": [1.64]}, "height_over_the_clean_face's_outermost_heavy_atom_ang": 1.3, "binding_energy_eV": {"r²SCAN": 108.69, "HSE06": 108.77, "PBEsol": 108.38}, "shifts": [{"from": "free SiF4's Si bonded to 4 F", "eV": {"r²SCAN": -3.19, "HSE06": -3.2, "PBEsol": -3.21}, "initial-state_part_in_r²SCAN_eV": -1.09, "final-state_part_in_r²SCAN_eV": -2.1}], "in_r²SCAN": {"bader_charge_without_and_with_the_hole_e": [3.27, 3.53], "species'_gain_of_bader_electrons_with_the_hole": 0.31, "correction_for_the_hole's_images_already_included_eV": 2.5}}, {"line": "F 1s", "atom": "F2", "which_is": "F in SiF4, bonded to Si, and to Zr of the surface", "atoms_like_it_with_itself": 1, "bond_lengths_ang": {"Si": [1.8], "surface Zr": [2.22]}, "height_over_the_clean_face's_outermost_heavy_atom_ang": 1.2, "binding_energy_eV": {"r²SCAN": 690.55, "HSE06": 690.51, "PBEsol": 690.54}, "shifts": [{"from": "free SiF4's F bonded to Si", "eV": {"r²SCAN": -4.02, "HSE06": -4.04, "PBEsol": -3.99}, "initial-state_part_in_r²SCAN_eV": -1.63, "final-state_part_in_r²SCAN_eV": -2.39}], "in_r²SCAN": {"bader_charge_without_and_with_the_hole_e": [-0.82, -0.04], "species'_gain_of_bader_electrons_with_the_hole": 0.18, "correction_for_the_hole's_images_already_included_eV": 2.46}}, {"line": "F 1s", "atom": "F3", "which_is": "F in SiF4, bonded to Si, and to Zr of the surface", "atoms_like_it_with_itself": 1, "bond_lengths_ang": {"Si": [1.67], "surface Zr": [2.35]}, "height_over_the_clean_face's_outermost_heavy_atom_ang": 0.9, "binding_energy_eV": {"r²SCAN": 691.84, "HSE06": 691.8, "PBEsol": 691.73}, "shifts": [{"from": "free SiF4's F bonded to Si", "eV": {"r²SCAN": -2.73, "HSE06": -2.76, "PBEsol": -2.79}, "initial-state_part_in_r²SCAN_eV": -0.61, "final-state_part_in_r²SCAN_eV": -2.12}], "in_r²SCAN": {"bader_charge_without_and_with_the_hole_e": [-0.84, -0.04], "species'_gain_of_bader_electrons_with_the_hole": 0.16, "correction_for_the_hole's_images_already_included_eV": 2.44}}, {"line": "F 1s", "atom": "F4", "which_is": "F in SiF4, bonded to Si", "atoms_like_it_with_itself": 1, "bond_lengths_ang": {"Si": [1.63]}, "height_over_the_clean_face's_outermost_heavy_atom_ang": 1.4, "binding_energy_eV": {"r²SCAN": 690.5, "HSE06": 690.45, "PBEsol": 690.47}, "shifts": [{"from": "free SiF4's F bonded to Si", "eV": {"r²SCAN": -4.07, "HSE06": -4.1, "PBEsol": -4.06}, "initial-state_part_in_r²SCAN_eV": -2.26, "final-state_part_in_r²SCAN_eV": -1.81}], "in_r²SCAN": {"bader_charge_without_and_with_the_hole_e": [-0.85, -0.03], "species'_gain_of_bader_electrons_with_the_hole": 0.13, "correction_for_the_hole's_images_already_included_eV": 2.54}}, {"line": "F 1s", "atom": "F5", "which_is": "F in SiF4, bonded to Si", "atoms_like_it_with_itself": 1, "bond_lengths_ang": {"Si": [1.58]}, "height_over_the_clean_face's_outermost_heavy_atom_ang": 2.8, "binding_energy_eV": {"r²SCAN": 691.41, "HSE06": 691.37, "PBEsol": 691.36}, "shifts": [{"from": "free SiF4's F bonded to Si", "eV": {"r²SCAN": -3.16, "HSE06": -3.18, "PBEsol": -3.16}, "initial-state_part_in_r²SCAN_eV": -1.79, "final-state_part_in_r²SCAN_eV": -1.37}], "in_r²SCAN": {"bader_charge_without_and_with_the_hole_e": [-0.82, 0.01], "species'_gain_of_bader_electrons_with_the_hole": 0.15, "correction_for_the_hole's_images_already_included_eV": 2.77}}, {"line": "Zr 3d5/2", "atom": "Zr6", "which_is": "surface Zr bonded to 6 O, and to F of the species", "atoms_like_it_with_itself": 2, "bond_lengths_ang": {"O": [2.11, 2.12, 2.12, 2.14, 2.14, 2.18], "species F": [2.35]}, "height_over_the_clean_face's_outermost_heavy_atom_ang": -1.4, "binding_energy_eV": {"r²SCAN": 186.91, "HSE06": 186.96, "PBEsol": 186.59}, "shifts": [{"from": "the substrate's own line", "eV": {"r²SCAN": 0.18, "HSE06": 0.2, "PBEsol": 0.17}, "initial-state_part_in_r²SCAN_eV": 0.08, "final-state_part_in_r²SCAN_eV": 0.1}], "in_r²SCAN": {"bader_charge_without_and_with_the_hole_e": [2.66, 2.71], "range_of_the_like_atoms'_initial-state_shifts_from_this_one_eV": [0.0, 0.15], "correction_for_the_hole's_images_already_included_eV": 2.11}}, {"line": "O 1s", "atom": "O7", "which_is": "surface O bonded to 2 Zr, and to Si of the species", "atoms_like_it_with_itself": 1, "bond_lengths_ang": {"Zr": [2.12, 2.26], "species Si": [1.64]}, "height_over_the_clean_face's_outermost_heavy_atom_ang": 0.1, "binding_energy_eV": {"r²SCAN": 536.02, "HSE06": 536.05, "PBEsol": 536.11}, "shifts": [{"from": "the substrate's own line", "eV": {"r²SCAN": 0.87, "HSE06": 0.87, "PBEsol": 0.77}, "initial-state_part_in_r²SCAN_eV": -0.09, "final-state_part_in_r²SCAN_eV": 0.96}], "in_r²SCAN": {"bader_charge_without_and_with_the_hole_e": [-1.48, -0.86], "correction_for_the_hole's_images_already_included_eV": 2.3}}], "agreement_of_the_functionals": {"shifts_whose_sign_they_agree_on": 7, "shifts_whose_sign_they_disagree_on": 0, "their_mean_span": "0.05 eV, or 2% of the shifts' mean size"}, "clean_face's_top_atoms'_binding_energies_in_r²SCAN_eV": ["O bonded to 2 Zr, 0.0 Å deep: 534.21", "Zr bonded to 6 O, 1.4 Å deep: 186.75", "O bonded to 3 Zr, 0.4 Å deep: 534.88", "Zr bonded to 7 O, 1.4 Å deep: 186.50", "O bonded to 4 Zr, 2.1 Å deep: 535.05", "O bonded to 3 Zr, 0.9 Å deep: 534.73", "O bonded to 3 Zr, 2.5 Å deep: 534.99"], "structure": {"about": "In Å, with z along the outward normal. The atoms with lines are numbered, and the rest of the species and the slab's nearest atoms follow.", "cell_ang": [[11.97, 0.0, 0.0], [-4.981, 11.115, 0.0], [0.0, 0.0, 22.0]], "atoms": ["Si1 0.00 0.00 0.00", "F2 -1.71 0.53 -0.13", "F3 0.41 1.56 -0.46", "F4 1.59 -0.37 0.08", "F5 -0.27 -0.28 1.53", "Zr6 1.02 2.05 -2.67", "O7 -0.40 -0.98 -1.25", "O -1.00 1.44 -2.65", "O 2.21 3.63 -3.43", "Zr 0.53 -1.97 -2.88", "O -0.11 3.81 -2.35", "O 1.46 0.03 -3.24", "O 2.98 1.65 -1.92", "O 0.68 1.99 -4.82", "Zr -2.26 -0.11 -2.19", "O -1.29 -1.11 -3.72", "O -3.36 1.78 -1.80", "O 2.35 -2.05 -1.86", "O -0.73 -3.54 -2.34", "Zr 3.52 -0.42 -2.43", "O -3.39 -2.04 -1.81", "Zr 1.82 0.16 -5.34", "Zr -2.14 3.28 -2.51", "Zr 1.97 3.61 -5.59", "Zr 1.11 5.51 -2.72", "Zr 4.13 3.54 -2.21", "O 3.11 1.73 -5.53"]}, "run_times": ["the ground state of a slab in VASP, in PBEsol and then r²SCAN and then HSE06, with its answer to a field (113 atoms): 2,207 s on 16 vCPUs (AMD EPYC).", "a core hole of a slab in VASP, in PBEsol and then r²SCAN and then HSE06, 7 runs (113 atoms): 1,275 to 2,039 s each on 16 vCPUs (AMD EPYC, Intel Xeon)."]}